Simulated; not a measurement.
{"formula": "MoPdAu", "space_group": "I4mm", "property": "Bader charges", "method": {"name": "r²SCAN, with Bader's analysis of the density", "program": "our DFT code", "known_error": "In our tests on over 100 crystals, our DFT code's and VASP's mean charges of an element differed by 0.01 e in the median, and by about 0.3 e at most, in perchlorates, where our DFT code's match a calculation with all the electrons."}, "notes": ["A Bader charge is not an oxidation state: in a salt it's usually smaller, and in an alloy it also counts how the atoms share the space.", "Our own script averages the atoms' charges, and gives any maximum of the density on a bond between two like atoms of a non-metal or metalloid to those atoms.", "Electrons between the atoms, as in an electride, count as an atom's unless the density has a maximum there.", "The values leave out spin–orbit coupling."], "structure": {"cell": {"a": 2.789, "c": 12.161}, "sites": [["Mo", "2a", 0, 0, 0], ["Pd", "2a", 0, 0, 0.3464], ["Au", "2a", 0, 0, 0.6703]], "relaxed_in": "r²SCAN", "starting_structure": "a calculated one from the Alexandria database"}, "values": {"mean_charges_e": {"Mo": 0.76, "Pd": -0.34, "Au": -0.42}, "mean_basin_volumes_Å3": {"Mo": 13.9, "Pd": 15.6, "Au": 17.8}}, "ground_state": {"method": "r²SCAN", "program": "our DFT code", "energy_above_hull_meV_per_atom": 113, "magnetic_order": "none"}, "run_times": {"this_property": ["Our DFT code, r²SCAN single point with Bader charges (3 atoms, 4,608 k-points): 13 s on 4 vCPUs (AMD EPYC)."]}}